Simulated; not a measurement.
{"formula": "Cu2MnGeS4", "space_group": "I-42m", "property": "infrared spectrum", "method": {"name": "r²SCAN, from the harmonic vibrations at Γ and the Born charges, with those charges from Berry phases, and with the electronic permittivity in HSE06", "program": "dft", "known_error": "In our tests of r²SCAN on 200 measured infrared and Raman lines of 41 crystals, half of the frequencies were within 1.6% and nine in ten within 7%, soft ones worst, but no intensity was compared with a measurement; none of those tests was on a magnet."}, "notes": ["In our tests HSE06's electronic permittivity was 5% below the measured one in MnO, and 7 to 25% below PBEsol+U's in four oxides.", "By symmetry, the optical modes are 2A1 + 2B1, seen in Raman spectra alone; 4B2 + 6E, seen in both Raman and infrared spectra; and A2, seen in neither.", "Only a few kinds of bond are examined in naming a mode's motion, so it may also stretch others.", "The magnetic order has less symmetry than the atoms, and the modes are averaged over its domains, so any splitting that it causes is left out.", "The lines are at their harmonic, transverse frequencies. Stability away from Γ wasn't calculated. Intensities are areas, averaged over directions and for a mole of the formula as it's written. A relative one has the largest as 100, and is null where symmetry forbids the line. Brackets give the direction of the field that is absorbed. Only the main shares of the kinetic energy are given.", "The remaining notes are on the crystal's structure and ground state.", "r²SCAN can choose the wrong magnetic order, or give one to a crystal that really has none."], "caution": "The crystal's structure or ground state is in some doubt; see the notes after the results.", "values": {"infrared_active_lines": 10, "strongest_line_cm-1": 362, "its_intensity_km_per_mol": 548, "total_intensity_km_per_mol": 1704, "highest_polar_longitudinal_frequency_cm-1": 387, "lines": [{"frequency_cm-1": 76, "symmetry": "E (⊥ c)", "relative_intensity": 1, "raman_active": true, "kinetic_energy": "Cu 43%, Mn 30%, S 21%"}, {"frequency_cm-1": 84, "symmetry": "B1", "relative_intensity": null, "raman_active": true, "kinetic_energy": "Cu 91%"}, {"frequency_cm-1": 109, "symmetry": "E (⊥ c)", "relative_intensity": 0, "raman_active": true, "kinetic_energy": "Cu 74%, Ge 15%"}, {"frequency_cm-1": 110, "symmetry": "B2 (∥ c)", "relative_intensity": 0, "raman_active": true, "kinetic_energy": "Mn 61%, Ge 21%"}, {"frequency_cm-1": 161, "symmetry": "B2 (∥ c)", "relative_intensity": 1, "raman_active": true, "kinetic_energy": "Cu 62%, Ge 22%", "motion": "stretches Cu–S"}, {"frequency_cm-1": 183, "symmetry": "E (⊥ c)", "relative_intensity": 2, "raman_active": true, "kinetic_energy": "Mn 31%, Ge 28%, Cu 28%"}, {"frequency_cm-1": 255, "symmetry": "E (⊥ c)", "relative_intensity": 66, "raman_active": true, "kinetic_energy": "S 74%, Cu 19%", "motion": "stretches Cu–S"}, {"frequency_cm-1": 285, "symmetry": "A2", "relative_intensity": null, "raman_active": false, "kinetic_energy": "S 100%", "motion": "stretches Cu–S"}, {"frequency_cm-1": 287, "symmetry": "A1", "relative_intensity": null, "raman_active": true, "kinetic_energy": "S 100%"}, {"frequency_cm-1": 290, "symmetry": "E (⊥ c)", "relative_intensity": 60, "raman_active": true, "kinetic_energy": "S 74%, Mn 23%"}, {"frequency_cm-1": 303, "symmetry": "B2 (∥ c)", "relative_intensity": 44, "raman_active": true, "kinetic_energy": "S 64%, Mn 23%"}, {"frequency_cm-1": 309, "symmetry": "B1", "relative_intensity": null, "raman_active": true, "kinetic_energy": "S 91%", "motion": "stretches Cu–S"}, {"frequency_cm-1": 335, "symmetry": "A1", "relative_intensity": null, "raman_active": true, "kinetic_energy": "S 100%", "motion": "stretches Ge–S"}, {"frequency_cm-1": 362, "symmetry": "E (⊥ c)", "relative_intensity": 100, "raman_active": true, "kinetic_energy": "S 74%, Ge 26%", "motion": "stretches Ge–S"}, {"frequency_cm-1": 368, "symmetry": "B2 (∥ c)", "relative_intensity": 37, "raman_active": true, "kinetic_energy": "S 74%, Ge 26%", "motion": "stretches Ge–S"}]}, "structure": {"cell": {"a": 5.39, "c": 10.455}, "sites": [["Cu", "4d", 0, 0.5, 0.25], ["Mn", "2a", 0, 0, 0], ["Ge", "2b", 0, 0, 0.5], ["S", "8i", 0.2364, 0.2364, 0.3712]], "relaxed_in": "r²SCAN", "starting_structure": "a calculated one from the Alexandria database"}, "ground_state": {"method": "r²SCAN", "program": "dft", "energy_above_hull_meV_per_atom": 0, "magnetic_order": "antiferromagnetic"}, "notes_on_the_results": {"notes": ["The Born charges, as means over directions and each element's atoms, are 0.63 for Cu, 2.07 for Mn, 3.02 for Ge and −1.59 for S. A line's dipole needn't follow from the mean Born charges, since their principal values run from 1.59 to 2.32 for Mn and from −2.40 to −0.96 for S.", "The remaining notes are on the crystal's structure and ground state.", "Without a U, the gap in r²SCAN of a compound with moments on an open d shell can be several times too narrow."]}, "run_times": {"this_property": ["r²SCAN finite-difference Γ-point phonons with their ground state (16 atoms, 100 k-points, spin-polarised): 12 min on 16 vCPUs (Intel Xeon).", "r²SCAN single point with Berry-phase polarisation, 25 runs (16 atoms, 7×7×7 k-mesh, spin-polarised): 34 s to 3.3 min each on 16 vCPUs, summing to 61 min.", "HSE06 single point (16 atoms, 30 k-points, spin-polarised): 88 s on 16 vCPUs (Intel Xeon).", "HSE06 DFPT permittivity and Born charges with their ground state (16 atoms, 30 k-points, further k-points of its own for the field's response, spin-polarised): 18 min on 32 vCPUs (Intel Xeon).", "Together these used 29 vCPU-hours."]}}